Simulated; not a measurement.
{"formula": "Na2PdSe2", "space_group": "Immm", "property": "relaxed structure and formation energy", "method": {"name": "r²SCAN", "program": "dft", "known_error": "On compounds other than oxides and halides in our tests, it missed measured formation enthalpies by 0.06 eV per atom and volumes by 1.6% on average. Its competing phases and elements may have used any of our builds. Put on one zero, their energies agreed within 0.13 meV per atom in nine of ten, but about one magnetic run in fifty ended in another state."}, "notes": ["A learned potential took the relaxation's first steps, and DFT finished it. No distortion of lower symmetry was looked for, except any that an order of spins or orbitals brings, so the crystal may be unstable against one.", "The hull is built from a list of measured and predicted phases of these elements, in the same method. Most of those were relaxed by a learned potential and then loosely by DFT, which in a few left the potential's cell as it was.", "In our tests the cohesive energies of 22 transition metals missed by 0.4 eV per atom on average, and a compound carries its elements' errors in proportion."], "caution": "Some of these results are doubtful; see the notes after them.", "structure": {"cell": {"a": 3.669, "b": 7.009, "c": 8.663}, "sites": [["Na", "4i", 0, 0, 0.2962], ["Pd", "2b", 0, 0.5, 0.5], ["Se", "4g", 0, 0.2386, 0]], "relaxed_in": "r²SCAN", "before_relaxation": {"source": "a calculated one from the Alexandria database", "space_group": "Immm", "cell": {"a": 3.709, "b": 7.013, "c": 8.836}, "sites": [["Na", "4i", 0, 0, 0.2942], ["Pd", "2b", 0, 0.5, 0.5], ["Se", "4g", 0, 0.2397, 0]]}}, "values": {"formation_energy_eV_per_atom": -0.939, "energy_above_hull_meV_per_atom": 14, "cohesive_energy_eV_per_atom": 3.2, "band_gap_eV": 0.46, "gap_is_direct": false, "least_direct_gap_eV": 1.13, "density_g_per_cm3": 4.63, "volume_Å3_per_atom": 22.28, "magnetic_order": "none", "dimensions_of_bonding": 3, "is_polar": false, "nearest_neighbours_Å": {"Pd–Se": 2.48, "Na–Se": 3.06}, "neighbours": {"Na": "6 Se (2 at 3.06 and 4 at 3.14 Å) and 2 Pd at 3.15 Å [distorted NaSe₆ trigonal prism]", "Pd": "4 Se at 2.48 Å and 4 Na at 3.15 Å [PdSe₄ square, angles 85 to 95°]", "Se": "2 Pd at 2.48 Å (95° apart) and 6 Na (2 at 3.06 and 4 at 3.14 Å)"}, "shortest_distances_of_other_pairs_Å": {"Na–Na": 3.53, "Pd–Pd": 3.67}, "lowest_mixture_of_other_formulas": [{"formula": "Na2Se", "space_group": "Fm-3m", "share_of_atoms": 0.6, "formation_energy_eV_per_atom": -1.266, "structure_is_from": "the Materials Project"}, {"formula": "PdSe", "space_group": "P4_2/m", "share_of_atoms": 0.4, "formation_energy_eV_per_atom": -0.389, "structure_is_from": "the Materials Project"}], "energy_above_that_mixture_meV_per_atom": -24}, "notes_on_the_results": {"notes": ["With a gap as narrow as this crystal's, r²SCAN can put the wrong valley lowest, as it does in Ge.", "Through its 6 Se, Na shares a face with 1 Na, edges with 9 Na and 4 Pd, and corners with 8 Na (Na–Se–Na 142°) and 4 Pd. Through its 4 Se, Pd shares edges with 8 Na and 2 Pd, and corners with 8 Na.", "The formation energy is relative to bcc Na, fcc Pd (ferromagnetic in r²SCAN, unlike the real metal; the moments lower that metal by about 10 meV per Pd atom) and trigonal Se.", "The crystal lies 14 meV per atom above another structure of this formula, one from the Materials Project in space group Cmc2_1. That structure has a formation energy of −0.953 eV per atom and 22.5 Å³ per atom, and is listed with 10 atoms in its primitive cell. On its own mesh of k-points, that structure's gap is 1.0 eV in r²SCAN. The Materials Project or the COD lists a sample in that space group.", "The relaxed crystal is itself among the listed phases, one built by analogy with a form of K₂PdSe₂.", "No moments survive from a start with parallel spins.", "The band gap is indirect, from the zone-boundary point k = (0, 0, 1) to a point near k = (0.26, 0.49, 0). The least direct gap lies at a point near k = (0.27, 0.5, 0). Here k is in the reciprocal axes of the conventional cell.", "In r²SCAN, a gap as narrow as this crystal's is often half the real one, or less."]}, "run_times": {"relaxation_and_ground_state": ["The learned potential PET-MAD, first guess at the structure, which DFT may not use (5 atoms): 11 s on 4 vCPUs (Intel Xeon).", "r²SCAN single point, 2 runs (5 atoms): 12 s (80 k-points, spin-polarised) and 14 s (360 k-points) on 4 vCPUs (Intel Xeon).", "r²SCAN relaxation (5 atoms, 192 k-points, 5 steps): 13 s on 4 vCPUs (Intel Xeon).", "r²SCAN single point with band energies, 2 runs (5 atoms, 288 k-points): 9 s (bands at 15 k-points) and 27 s (bands at 193 k-points) on 4 vCPUs (Intel Xeon).", "Together these used 5.7 vCPU-minutes."]}}